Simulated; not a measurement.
{"formula": "YMg", "space_group": "Pm-3m", "property": "vacancy", "of": {"defect": "Y vacancy", "charge": 0}, "method": {"name": "r²SCAN supercell, relaxed in a fixed cell", "program": "dft", "known_error": "In 25 pure metals the vacancy's energy was 0.3 eV from the measured one on average and up to 1.1 eV off; no alloy or metallic compound was checked, and of magnetic compounds only two oxides, whose O vacancies were 0.3 and 0.9 eV too high."}, "notes": ["It is in a supercell of 54 atoms that repeats every 11.4 Å.", "Its cell was run without spin, so no moment was looked for.", "In the compound the chemical potential of Y is at most its element's, and wherever it is lower, the vacancy costs less by as much."], "structure": {"cell": {"a": 3.815}, "sites": [["Y", "1a", 0, 0, 0], ["Mg", "1b", 0.5, 0.5, 0.5]], "relaxed_in": "r²SCAN", "starting_structure": "a measured one from the Crystallography Open Database"}, "values": {"formation_energy_with_its_atom_put_in_its_element_eV": 1.96, "the_same_with_no_atom_moved_eV": 2.11, "element_as": "hcp Y (space group P6_3/mmc, ferromagnetic in r²SCAN, unlike the real metal; the moments lower that metal by about 40 meV per Y atom)", "change_of_net_moment_muB": null}, "ground_state": {"method": "r²SCAN", "program": "dft", "energy_above_hull_meV_per_atom": 0, "magnetic_order": "none"}, "notes_on_the_results": {"notes": ["Relaxing moves the nearest atoms: 8 Mg by 0.15 Å inwards; 6 Y by 0.08 Å outwards.", "A learned potential (PET-OMat) gave DFT its first guess, and found no other low minimum by pushing the atoms around this vacancy."]}, "run_times": {"this_property": ["The learned potential PET-OMat, relaxations of a supercell with a vacancy (53 atoms, 1 defect position): 24 s on 16 vCPUs (AMD EPYC).", "r²SCAN relaxation in a fixed cell, 2 runs (3×3×3 k-mesh, 3 steps): 13 s (53 atoms) and 17 s (54 atoms) on 16 vCPUs (AMD EPYC).", "r²SCAN single point, 2 runs (2 atoms): 5 s (9×9×9 k-mesh) and 6 s (15×15×15 k-mesh) on 4 vCPUs (AMD EPYC).", "r²SCAN single point, 2 runs (53 atoms): 10 s (3×3×3 k-mesh) and 31 s (5×5×5 k-mesh) on 16 vCPUs (AMD EPYC).", "Together these used 26 vCPU-minutes.", "Its runs, timed or not, include those on the perfect crystal, but not any shared ones behind its element's energy."]}}